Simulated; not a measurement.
{"title": "On LaCl₃(10-10), one La atom takes 1 PMe₃", "sort": "ligand addition", "process": "A model of a step in thermal atomic layer etching. Materials and reagents are varied systematically, so this pair needn't be a known or workable etch.", "surface": "LaCl₃(10-10). The reacting atom is one of the top La atoms, chosen for its low coordination. It starts with 8 Cl as neighbours, of which no Cl is terminal.", "notation": "Each energy is that of its equation's right side less the left, so it's negative where energy is released. What isn't in square brackets is a gas. PMe₃ is trimethylphosphine.", "series": [{"series": "On chlorides, heavier halides and chlorinated surfaces, a metal atom takes 1 PMe₃", "what_changes": "the surface", "here": "LaCl₃(10-10)"}, {"series": "On LaCl₃(10-10), one La atom takes 1 of a neutral base", "what_changes": "the ligand", "here": "PMe₃"}, {"series": "On LaCl₃(10-10), one La atom takes one PMe₃ after another", "what_changes": "their number", "here": 1}], "method": {"slab": "The slab was cut from the crystal, at r²SCAN+rVV10's lattice, as a stoichiometric and nonpolar one whose ending the learned potential PET-MAD chose. Both its sides were relaxed in r²SCAN+rVV10 before its lowest atoms were held. For this record DFT relaxed all but the 24 held atoms of the slab's 96 (La₂₄Cl₇₂), in a periodic cell of 14.92 by 15.09 Å at 60° (1.96 nm²) that is 32.5 Å high.", "dft": "Plane-wave PAW DFT in our DFT code, with a cutoff of 570 eV (around which the plane waves fade out), the Γ point alone, Gaussian smearing of 0.02 eV and a dipole correction. Each gas is one molecule in a box, at the same cutoff. Structures were converged on r²SCAN+rVV10's own forces, to 0.03 eV/Å unless a doubt says otherwise, by our optimiser, in which a learned potential only chooses the next point. Each energy is then a single point with a search for lower electronic states, magnetic ones included. The values in HSE06-D3(BJ), rev-vdW-DF2, RPBE and ωB97M-V are such single points on r²SCAN+rVV10's structures, and not those methods' own minima or saddles. RPBE has no dispersion term, so can put a state that dispersion binds, as it does a large adsorbed molecule, far too high.", "search": "Each changed surface was searched with the potential PET-MAD-S 1.6, learned from r²SCAN without spin, with D3(BJ) added, in 144 to 480 relaxations from random starts, short hot dynamics, ligands placed anew and hops of anions. Only forms in which every ligand is whole and bonded to the reacting atom, and no other metal atom has moved by over 1.6 Å, were counted. Those counts include a deeper search, from new starts and with more moves of anions, for the surface without its La atom and 3 Cl. The vacancy was also searched without the limit on moves, which gained 0.1 eV at most. Molecules' shapes and spins were searched with the learned potential OrbMol-v2. DFT relaxed the lowest one or few of each, and its own lowest is given. A lower form may exist.", "crystal": "The bulk crystal is LaCl₃ in the space group P6_3/m, relaxed in r²SCAN+rVV10, with a 4×4×5 mesh of k-points."}, "known_errors": ["This sort of step hasn't been checked against measurements on surfaces.", "A search with twice the effort and another seed led DFT to a form of one of the changed surfaces over 0.1 eV lower in 11 of 46 repeated cases (by up to 1.33 eV). Those repeats were made without any deeper search. On halides, slabs with 1.5 to 2.1 times the atoms changed 12 cases' energies by 0.076 eV on average (2.1% of their mean size), and by at most 0.22. VASP, on the same structures and where it found the same total moments, changed 26 cases' energies by 0.035 eV on average (1.3% of their mean size), and by at most 0.18. A finer k-mesh changed 24 cases' energies by 0.007 eV on average (0.2% of their mean size), and by at most 0.08.", "With two or more ligands on the atom, one search alone can miss a far lower form. ", "Molecules and crystals passed our check of the changes between like cases, against measured or tabulated enthalpies, which include the vibrations that these energies lack. r²SCAN+rVV10's mean errors, with their shares of the enthalpies' mean size, were 0.17 eV (5%) for 19 sublimations of halides, 0.10 eV (9%) for 13 gaseous dimers and adducts, 0.31 eV (33%) for 9 gas reactions that each exchange two to four F for Cl (half of it from InF₃ alone) and 0.33 eV (35%) for 4 reactions that form gaseous acetylacetonates. In the first two groups its values mostly lie above the enthalpies. On r²SCAN+rVV10's structures the four shares were 4, 8, 50 and 52% in HSE06-D3(BJ); 11, 10, 39 and 46% in rev-vdW-DF2; 43, 42, 41 and 53% in RPBE; 4, 5, 35 and 24% in ωB97M-V.", "Energies are electronic ones, extrapolated to no smearing, with no zero-point, thermal or entropy terms and no spin–orbit coupling. They hold for this slab and coverage, and the slab's size wasn't varied for this case.", "These are differences between minima. No barrier was calculated, nor any decomposition of the ligands, and each gas is the one written molecule, though some would condense or form larger ones."], "values": [{"quantity": "energy to take up the last ligand", "definition": "[the starting surface] + PMe₃ → [the surface with 1 PMe₃ on its La atom]", "eV": {"r²SCAN+rVV10": -1.3, "HSE06-D3(BJ)": -1.44, "rev-vdW-DF2": -1.19, "RPBE": -0.4, "ωB97M-V": -1.35}, "agreement": "The 4 methods with dispersion agree on the sign, and span 0.25 eV, or 19% of r²SCAN+rVV10's value. RPBE, without dispersion, has the same sign as r²SCAN+rVV10."}, {"quantity": "energy for the atom to leave with its ligands", "definition": "[the surface with 1 PMe₃ on its La atom] → [the surface without its La atom and 3 Cl] + LaCl₃(PMe₃)", "eV": {"r²SCAN+rVV10": 4.95, "HSE06-D3(BJ)": 5.2, "rev-vdW-DF2": 4.51, "RPBE": 1.78, "ωB97M-V": 5.54}, "agreement": "The 4 methods with dispersion agree on the sign, and span 1.03 eV, or 21% of r²SCAN+rVV10's value. RPBE, without dispersion, has the same sign as r²SCAN+rVV10."}, {"quantity": "energy for the atom to leave as its plain halide", "definition": "[the starting surface] → [the surface without its La atom and 3 Cl] + LaCl₃", "eV": {"r²SCAN+rVV10": 4.93, "HSE06-D3(BJ)": 5.1, "rev-vdW-DF2": 4.51, "RPBE": 2.21, "ωB97M-V": 5.44}, "agreement": "The 4 methods with dispersion agree on the sign, and span 0.93 eV, or 19% of r²SCAN+rVV10's value. RPBE, without dispersion, has the same sign as r²SCAN+rVV10."}, {"quantity": "energy of the whole removal from this site", "definition": "[the starting surface] + PMe₃ → [the surface without its La atom and 3 Cl] + LaCl₃(PMe₃)", "eV": {"r²SCAN+rVV10": 3.65, "HSE06-D3(BJ)": 3.76, "rev-vdW-DF2": 3.31, "RPBE": 1.38, "ωB97M-V": 4.19}, "agreement": "The 4 methods with dispersion agree on the sign, and span 0.88 eV, or 24% of r²SCAN+rVV10's value. RPBE, without dispersion, has the same sign as r²SCAN+rVV10."}, {"quantity": "energy of the whole removal from the bulk crystal", "definition": "[one La atom's share of the bulk crystal] + PMe₃ → LaCl₃(PMe₃)", "eV": {"r²SCAN+rVV10": 2.21, "HSE06-D3(BJ)": 2.31, "rev-vdW-DF2": 1.99, "RPBE": 0.67, "ωB97M-V": 2.55}, "agreement": "The 4 methods with dispersion agree on the sign, and span 0.56 eV, or 25% of r²SCAN+rVV10's value. RPBE, without dispersion, has the same sign as r²SCAN+rVV10."}], "states": {"about": "All of these are r²SCAN+rVV10's, unless a key names another method. An atom's number is its place in the cell, and a bonded neighbour is any atom within about 1.3 times the sum of the covalent radii. A slab's gap and edges are those of the whole thin slab at its k-points, surface states and underside included, so they aren't the material's own. Where a molecule has no bound empty level, its LUMO is a state of its box. The dipole is the whole cell's, and is positive where its positive end is on top. Numbers differ from state to state. Positions are those of the reacting atom, its ligands and their bonded neighbours, or of the atoms around a vacancy, with the vacuum along +z.", "each": [{"state": "the starting surface", "formula": "La₂₄Cl₇₂", "bonded_neighbours_Å": {"La22": "8 Cl at 2.87 to 3.00"}, "bonds_that_tie_it_to_the_surface_Å": {"La22": [2.87, 2.87, 2.89, 2.93, 2.95, 2.95, 3.0, 3.0]}, "bader_charges_e": {"La22": 2.14}, "gap_eV": {"r²SCAN+rVV10": 4.34, "HSE06-D3(BJ)": 5.71}, "band_edges_from_the_vacuum_eV": {"r²SCAN+rVV10": {"highest_filled": -8.01, "lowest_empty": -3.68}, "HSE06-D3(BJ)": {"highest_filled": -8.57, "lowest_empty": -2.87}}, "dipole_e_Å": -0.01, "positions_Å": "La22 11.19 1.09 16.20; Cl56 10.42 -1.09 14.37; Cl57 13.23 -1.09 16.48; Cl65 12.98 1.09 13.88; Cl75 10.42 3.28 14.37; Cl76 13.23 3.28 16.48; Cl77 8.31 1.09 15.90; Cl85 10.32 -1.09 17.85; Cl89 10.31 3.28 17.85"}, {"state": "the surface with 1 PMe₃ on its La atom", "formula": "La₂₄PC₃H₉Cl₇₂", "other_starts_relaxed_by_dft_lie_higher_by_eV": [0.06], "bonded_neighbours_Å": {"La22": "8 Cl at 2.93 to 3.04, P97 3.13"}, "bonds_that_tie_it_to_the_surface_Å": {"La22": [2.93, 2.93, 2.95, 2.98, 3.02, 3.02, 3.04, 3.04]}, "ligands'_bonds_to_metal_atoms_Å": ["PMe₃: P97–La22 3.13"], "rise_from_its_starting_place_Å": 0.17, "bader_charges_e": {"La22": 2.1, "P97": 1.63, "sum over the ligands": 0.14}, "gap_eV": {"r²SCAN+rVV10": 3.41, "HSE06-D3(BJ)": 4.72}, "band_edges_from_the_vacuum_eV": {"r²SCAN+rVV10": {"highest_filled": -6.56, "lowest_empty": -3.15}, "HSE06-D3(BJ)": {"highest_filled": -7.07, "lowest_empty": -2.35}}, "dipole_e_Å": 0.57, "positions_Å": "La22 11.25 1.09 16.37; Cl56 10.42 -1.09 14.42; Cl57 13.22 -1.18 16.44; Cl65 12.97 1.09 13.94; Cl75 10.42 3.27 14.42; Cl76 13.22 3.37 16.44; Cl77 8.32 1.09 15.96; Cl85 10.31 -1.23 17.90; Cl89 10.31 3.41 17.90; P97 12.61 1.09 19.19; C98 11.36 1.10 20.52; C99 13.67 2.50 19.65; C100 13.66 -0.32 19.65; H101 10.73 1.99 20.43; H102 11.84 1.09 21.50; H103 10.72 0.21 20.42; H104 13.11 3.44 19.52; H105 13.98 2.42 20.69; H106 14.55 2.53 19.01; H107 13.10 -1.25 19.52; H108 14.54 -0.36 19.01; H109 13.97 -0.24 20.69"}, {"state": "PMe₃", "formula": "PC₃H₉", "bader_charges_e": {"P1": 1.6}}, {"state": "the surface without its La atom and 3 Cl", "formula": "La₂₃Cl₆₉", "other_starts_relaxed_by_dft_lie_higher_by_eV": [0.01, 0.19, 0.56], "bonded_neighbours_Å": {"Cl55": "La13 2.77, La14 2.88", "Cl73": "La21 2.77, La20 2.88", "Cl63": "La17 2.80, La16 2.80", "Cl85": "La20 2.76, La16 2.98", "Cl81": "La14 2.76, La17 2.98", "La14": "Cl81 2.76, Cl54 2.85, Cl55 2.88, Cl59 2.89, Cl82 2.90, Cl56 2.90, Cl76 2.94", "La20": "Cl85 2.76, Cl61 2.85, Cl73 2.88, Cl84 2.89, Cl68 2.89, Cl70 2.90, Cl69 2.93", "La16": "9 Cl at 2.80 to 3.09"}, "gap_eV": {"r²SCAN+rVV10": 4.16, "HSE06-D3(BJ)": 5.48}, "dipole_e_Å": 0.16, "positions_Å": "La14 18.58 9.74 15.98; La16 22.20 16.32 14.21; La20 18.58 18.67 15.98; Cl55 17.50 12.23 15.02; Cl63 20.38 14.20 14.05; Cl73 17.50 16.18 15.02; Cl81 20.50 11.62 16.61; Cl85 20.50 16.79 16.61"}, {"state": "LaCl₃(PMe₃)", "formula": "LaPC₃H₉Cl₃", "bonded_neighbours_Å": {"La1": "Cl2 2.62, Cl4 2.62, Cl3 2.62, P5 2.98"}, "bader_charges_e": {"La1": 2.0, "Cl2": -0.72, "Cl3": -0.72, "Cl4": -0.72, "P5": 1.66}, "homo_lumo_gap_eV": {"r²SCAN+rVV10": 4.65, "HSE06-D3(BJ)": 5.72}, "positions_Å": "La1 8.35 7.88 9.88; Cl2 6.20 8.52 8.52; Cl3 9.02 9.38 11.91; Cl4 10.22 6.51 8.66; P5 9.53 10.14 8.33; C6 11.29 10.46 8.70; C7 9.49 9.94 6.53; C8 8.72 11.75 8.62; H9 11.66 11.30 8.11; H10 11.87 9.57 8.47; H11 11.40 10.68 9.76; H12 9.93 10.80 6.02; H13 8.45 9.83 6.20; H14 10.03 9.03 6.25; H15 7.67 11.67 8.34; H16 8.78 11.99 9.68; H17 9.20 12.54 8.03"}, {"state": "LaCl₃", "formula": "LaCl₃", "bonded_neighbours_Å": {"La1": "Cl3 2.58, Cl4 2.58, Cl2 2.58"}, "bader_charges_e": {"La1": 2.07, "Cl4": -0.69}}]}, "run_times": ["r²SCAN+rVV10 relaxation in our DFT code, with the learned potential PET-MAD choosing the steps, 11 runs (92 to 109 atoms): 38 to 257 s each on 16 vCPUs (AMD EPYC, Intel Xeon).", "r²SCAN+rVV10 single point in our DFT code, with a search for lower electronic states, 11 runs (92 to 109 atoms): 76 to 477 s each on 16 vCPUs (AMD EPYC, Intel Xeon).", "search for low forms with the learned potential PET-MAD and D3(BJ), 5 runs (92 to 109 atoms): 737 to 2,035 s each on 16 vCPUs (AMD EPYC, Intel Xeon).", "search for low forms with the learned potential PET-MAD and D3(BJ) (96 atoms): 1,406 s on 32 vCPUs (AMD EPYC).", "rev-vdW-DF2 single point in our DFT code, with a search for lower electronic states, 4 runs (92 to 109 atoms): 58 to 215 s each on 16 vCPUs (AMD EPYC, Intel Xeon).", "RPBE single point in our DFT code, with a search for lower electronic states, 4 runs (92 to 109 atoms): 40 to 115 s each on 16 vCPUs (AMD EPYC).", "HSE06-D3(BJ) single point in our DFT code, with a search for lower electronic states, 3 runs (92 to 96 atoms): 18 to 22 s each on one H200.", "ωB97M-V single point in our DFT code, with a search for lower electronic states, 2 runs (96 to 109 atoms): 46 to 60 s each on one H100.", "HSE06-D3(BJ) single point in our DFT code, with a search for lower electronic states (109 atoms): 386 s on 16 vCPUs (AMD EPYC).", "a run of our DFT code that needed more memory (109 atoms): 277 s on 16 vCPUs (AMD EPYC).", "search for a molecule's low forms with the learned potential OrbMol-v2, 3 runs (4 to 17 atoms): 12 to 53 s each on 8 vCPUs (AMD EPYC).", "r²SCAN+rVV10 relaxation of a molecule in our DFT code, with the learned potential OrbMol-v2 choosing the steps, 3 runs (4 to 17 atoms): 17 to 61 s each on 16 vCPUs (AMD EPYC, Intel Xeon).", "r²SCAN+rVV10 single point of a molecule in our DFT code, with a search for lower electronic states, 2 runs (4 to 13 atoms): 38 s each on 8 vCPUs (AMD EPYC).", "rev-vdW-DF2 single point of a molecule in our DFT code, with a search for lower electronic states, 2 runs (4 to 13 atoms): 22 to 26 s each on 8 vCPUs (AMD EPYC).", "RPBE single point of a molecule in our DFT code, with a search for lower electronic states, 2 runs (4 to 13 atoms): 13 s each on 8 vCPUs (AMD EPYC).", "HSE06-D3(BJ) single point of a molecule in our DFT code, with a search for lower electronic states, 2 runs (4 to 13 atoms): 31 to 32 s each on 8 vCPUs (AMD EPYC).", "ωB97M-V single point of a molecule in our DFT code, with a search for lower electronic states, 2 runs (4 to 13 atoms): 78 to 83 s each on 8 vCPUs (AMD EPYC).", "ωB97M-V single point in our DFT code, with a search for lower electronic states, 2 runs (92 atoms): 45 to 48 s each on one H200.", "r²SCAN+rVV10 single point of a molecule in our DFT code, with a search for lower electronic states (17 atoms): 116 s on 16 vCPUs (Intel Xeon).", "rev-vdW-DF2 single point of a molecule in our DFT code, with a search for lower electronic states (17 atoms): 36 s on 16 vCPUs (AMD EPYC).", "RPBE single point of a molecule in our DFT code, with a search for lower electronic states (17 atoms): 36 s on 16 vCPUs (Intel Xeon).", "HSE06-D3(BJ) single point of a molecule in our DFT code, with a search for lower electronic states (17 atoms): 71 s on 16 vCPUs (AMD EPYC).", "ωB97M-V single point of a molecule in our DFT code, with a search for lower electronic states (17 atoms): 212 s on 16 vCPUs (AMD EPYC).", "r²SCAN+rVV10 single point of the bulk crystal in our DFT code, with a search for lower electronic states (8 atoms): 7 s on 16 vCPUs (AMD EPYC).", "rev-vdW-DF2 single point of the bulk crystal in our DFT code, with a search for lower electronic states (8 atoms): 5 s on 16 vCPUs (AMD EPYC).", "RPBE single point of the bulk crystal in our DFT code, with a search for lower electronic states (8 atoms): 5 s on 16 vCPUs (AMD EPYC).", "HSE06-D3(BJ) single point of the bulk crystal in our DFT code, with a search for lower electronic states (8 atoms): 97 s on 16 vCPUs (AMD EPYC).", "ωB97M-V single point of the bulk crystal in our DFT code, with a search for lower electronic states (8 atoms): 18 s on one H200."]}